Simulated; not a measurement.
{"formula": "ZrPdAuGa", "space_group": "F-43m", "property": "plasma frequency and Fermi velocity", "method": {"name": "r²SCAN", "program": "The DFT code and BoltzTraP2 26.3.1", "known_error": "In our tests on 28 metals, its plasma frequencies missed the measured ones by 13% in the median and were mostly too high, most of all in the magnets Fe and FeSn, at 1.7 and 2.6 times the measured."}, "notes": ["BoltzTraP2 interpolated the bands from 256 irreducible k-points. The sums over the Fermi surface are at 300 K, without spin–orbit coupling. The plasma frequency is Drude's, unscreened. All electrons are taken to have one mean free path λ, which isn't calculated. Correlations that make electrons heavier are left out."], "values": {"plasma_frequency_eV": 5.1, "rms_fermi_velocity_1e5_m_per_s": 6.69, "resistivity_times_mean_free_path_1e-16_ohm_m2": 13.0}, "structure": {"cell": {"a": 6.514}, "sites": [["Zr", "4a", 0, 0, 0], ["Pd", "4c", 0.25, 0.25, 0.25], ["Au", "4d", 0.75, 0.75, 0.75], ["Ga", "4b", 0.5, 0.5, 0.5]], "relaxed_in": "r²SCAN", "starting_structure": "a calculated one from the Alexandria database"}, "ground_state": {"method": "r²SCAN", "program": "dft", "energy_above_hull_meV_per_atom": 109, "magnetic_order": "none"}, "notes_on_the_results": {"notes": ["On their own k-mesh, these sums have 0.38 states per eV and atom at the Fermi level."]}, "run_times": {"this_property": ["r²SCAN single point with band energies, 5 runs (4 atoms, 9×9×9 k-mesh): from 7 s (bands at 45 k-points) to 17 s (bands at 320 k-points) on 4 vCPUs (AMD EPYC), summing to 63 s.", "BoltzTraP2, band interpolation and Boltzmann transport, 3 runs (4 atoms, 3 bands): from 8 s (45 irreducible k-points) to 10 s (256 irreducible k-points) on 4 vCPUs (Intel Xeon), summing to 27 s.", "Together these used 6.0 vCPU-minutes."]}}